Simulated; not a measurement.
{"material": "amorphous Nb₄₃Ta₃₀Ti₂₇ oxide", "nominal_atomic_percent": {"Nb": 12.78, "O": 70.28, "Ta": 8.92, "Ti": 8.02}, "how_its_cells_were_made": "The learned potential PET-MAD-S 1.6 cooled 6 melts of about 101 atoms (starting temperature 3900 to 4500 K) at 87 to 99 K/ps, with its pressure corrected to DFT's, to 45% of their starting temperature, and then to 300 K in a few ps. VASP, in r²SCAN+rVV10 without spin, then relaxed each glass's atoms and volume at 0 K. Springs kept the hot anions from pairing. So fast a quench leaves more disorder than a real glass has, and the composition may really crystallise or unmix.", "cell": "Number 4 of 6. One cell's values scatter about the glass's.", "atoms_in_the_cell": {"Nb": 13, "O": 71, "Ta": 9, "Ti": 8}, "structure": {"method": "A learned potential's quench, last relaxed in r²SCAN+rVV10 by our DFT code.", "cubic_cell_side_angstrom": 11.153, "positions_angstrom": {"Nb": [[1.99, 5.1, 7.88], [8.91, 6.46, 4.01], [2.31, 0.65, 6.95], [2.8, 9.85, 3.81], [10.01, 3.74, 6.38], [0.73, 1.1, 10.35], [9.94, 10.85, 2.29], [10.24, 3.02, 3.39], [8.71, 2.96, 9.74], [6.27, 11.05, 2.93], [6.5, 7.72, 2.73], [10.11, 0.44, 7.4], [8.42, 9.95, 5.36]], "O": [[8.37, 2.76, 2.88], [4.11, 3.54, 0.78], [7.82, 3.1, 0.24], [4.53, 10.65, 3.61], [2.02, 7.63, 11.12], [9.45, 7.93, 5.12], [1.02, 5.39, 9.83], [6.18, 1.77, 7.05], [5.92, 2.71, 4.67], [1.59, 6.87, 6.98], [0.09, 3.62, 4.91], [4.84, 7.94, 6.77], [8.57, 7.47, 2.42], [5.26, 4.6, 6.54], [7.86, 3.82, 6.33], [6.02, 9.52, 1.79], [3.4, 6.53, 8.54], [10.23, 7.14, 8.23], [3.85, 4.29, 3.73], [9.75, 10.27, 4.08], [0.49, 1.14, 6.54], [5.14, 2.08, 9.67], [5.93, 1.44, 2.0], [7.07, 6.39, 4.19], [6.23, 10.1, 7.99], [10.37, 9.03, 1.7], [6.7, 7.44, 0.88], [10.31, 2.12, 10.52], [2.09, 9.94, 7.03], [10.78, 1.24, 2.98], [7.1, 3.82, 8.92], [0.12, 11.1, 0.71], [8.2, 11.11, 1.96], [10.65, 8.17, 10.62], [1.54, 2.91, 10.92], [9.27, 2.28, 5.18], [5.71, 7.91, 9.58], [7.25, 0.37, 4.5], [8.26, 0.36, 6.59], [8.65, 6.66, 10.53], [0.12, 3.54, 1.89], [9.64, 4.96, 3.33], [0.32, 4.3, 7.47], [2.31, 5.33, 1.68], [4.4, 6.07, 0.23], [4.79, 6.91, 2.78], [7.85, 1.14, 9.3], [1.75, 1.42, 8.7], [7.05, 9.15, 4.02], [8.02, 9.36, 10.85], [6.1, 4.57, 2.11], [5.56, 10.78, 10.34], [7.81, 8.69, 6.75], [2.76, 4.4, 6.37], [10.71, 5.87, 0.68], [2.92, 8.48, 5.06], [2.04, 11.12, 4.76], [7.41, 6.52, 7.64], [3.15, 3.98, 9.03], [9.61, 4.57, 9.44], [3.31, 8.91, 8.86], [2.98, 0.92, 10.96], [9.49, 5.63, 5.97], [3.46, 1.86, 6.0], [1.65, 10.18, 10.27], [4.14, 9.04, 0.07], [1.84, 9.41, 2.2], [10.68, 0.06, 9.09], [10.06, 9.91, 6.63], [3.94, 0.22, 8.26], [9.56, 2.44, 7.81]], "Ta": [[0.95, 4.67, 0.61], [3.55, 2.75, 10.38], [3.64, 10.52, 9.96], [6.17, 0.76, 8.65], [3.7, 7.35, 10.26], [2.92, 8.17, 7.04], [4.28, 5.16, 2.01], [4.28, 3.5, 5.38], [0.85, 9.1, 0.49]], "Ti": [[10.36, 6.23, 9.88], [8.95, 7.97, 0.48], [6.81, 4.76, 7.47], [6.25, 8.3, 7.79], [6.98, 3.0, 1.82], [9.09, 7.22, 6.92], [6.25, 9.05, 11.05], [7.35, 2.03, 5.64]]}}, "density": {"method": "The volume that VASP's r²SCAN+rVV10 gave after the learned potential's quench.", "known_error": "It was 4% from the measured density (root mean square) in 45 oxide glasses and dense films.", "g_per_cm3": 5.21}, "thermal_conductivity": {"method": "Calculated by the harmonic theory of Allen and Feldman, in r²SCAN+rVV10 without spin, by our plane-wave PAW DFT code. That relaxed the cell's atoms again at its volume, to 0.003 eV/Å, and found its force constants by perturbation theory, at 500 eV and Γ. They were interpolated to 4×4×4 wavevectors, with the long-ranged forces of the Born charges. A mode's diffusivity sums its couplings to the others by the heat flux, and we gave that sum's delta function a Gaussian's standard deviation of 1.1 meV, which is four spacings of the lower half of the modes. The modes have Bose–Einstein statistics, and the structure is frozen at every temperature. Anharmonicity, the long free paths of sound waves, any electrons' heat and a film's interfaces are left out.", "known_error": "It usually reads low, and it failed its check on films. For about 55 bulk oxide glasses at room temperature, it gave a median 0.8 of the measured value, and 0.65 to 1.1 for eight in ten. About a quarter of those were measured as diffusivities, which we multiplied by our own heat capacities. For 19 oxide and nitride films the median was 0.8 too, but that range was 0.5 to 1.6, and it predicted the changes between one laboratory's films no better than assuming none. In–Zn and In–Ga–Zn oxides read 0.45 to 0.75, and no oxide of Hf or Zr could be checked. Other temperatures are nearly unchecked, and the cold values can be much lower still, as Si₃N₄'s was at 100 K.", "cautions": ["Some of these results are doubtful; see the notes after them."], "at_300_k_w_per_m_k": 0.801, "along_x_y_and_z_at_300_k_w_per_m_k": [0.762, 0.832, 0.809], "by_temperature_w_per_m_k": {"100 K": 0.399, "150 K": 0.554, "200 K": 0.664, "250 K": 0.743, "300 K": 0.801, "400 K": 0.875, "500 K": 0.918, "600 K": 0.944}, "notes_on_the_results": {"cautions": ["In this cell, some interpolated modes away from Γ are imaginary, and are left out."]}}, "dielectric_response": {"method": "Perturbation theory in r²SCAN+rVV10 by our DFT code, on a shifted 2×2×2 mesh, with the ions' part from the harmonic modes at Γ. One soft mode can dominate that part in a cell.", "known_error": "These weren't themselves checked against measurements. In 356 oxide cells both constants were a median 2% above those of a method in VASP, whose static constant erred by about 25% against measured oxides. That one was 1.6 to 1.8 times too high for five of nine films with much La or Zr, and only 0.4 to 0.6 of the four highest measured constants, those of Nb₂O₅, SrTa₂O₆, LaLuO₃ and a bismuth borate.", "electronic_dielectric_constant": 4.7, "static_dielectric_constant": 24.3, "mean_born_charges_e": {"Nb": 6.38, "O": -2.58, "Ta": 6.59, "Ti": 5.08}}, "run_times": ["r²SCAN+rVV10 relaxation, perturbation theory with a field and Allen–Feldman sums in our DFT code (101 atoms): 626 s on 16 vCPUs (AMD EPYC)."]}